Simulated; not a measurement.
{"material": "amorphous SiO₂/largely crystalline HfO₂ with an oxide layer of 75% Ag and 25% Mg", "family": "dipole layers between amorphous silica and largely crystalline hafnia", "design": {"dopant": "Mg", "codopant": "Ag", "share": 75}, "added_cations_1e14_per_cm2": {"Ag": 5.44, "Mg": 1.81}, "method": "Learned potentials made this structure. NEP89 quenched the two films, and PET-MAD relaxed them, and then, with every mass set to 25 u, melted the middle of the stack at 5000 K, held it at 3200 K for 4.5 ps, cooled it to 1400 K in 9 ps and then to 100 K, and relaxed it. r²SCAN at 500 eV (PAW, Γ point, dipole correction) then relaxed it for up to 12 steps, towards 0.12 eV/Å. Atoms tagged 0 stayed where the potentials put them, and those tagged 2 moved as one body. The undoped stacks' and crystalline oxides' values were calculated beforehand in the DFT code, with the same PAW files. A threshold shift is the vacuum step of a blank, which is the same stack with a layer of HfO₂, less this stack's.", "check_against_measurements": "This method missed its check: for six elements, differences between mean shifts were 0.32 V off, where 0.25 was allowed and predicting no change gives 0.44. That supports a large change's direction, and not its size. The other quantities are unchecked. No measured shift was compared for Ag.", "limits": "There is no silicon channel, gate metal or fixed charge, and the layer was put at the interface by hand. The potentials have no explicit long-range electrostatics. PET-MAD's energies favour large dipoles more than r²SCAN's do, so it probably exaggerates differences between layers. The slab's free faces can set its gap. The melt's height is fixed by an assumed volume for each oxide, which the added thickness mostly repeats.", "note": "This is one small glass. Its step scatters from glass to glass by 0.6 to 1.2 V, depending on the layer, so only the mean of many is a prediction. A state's shares are as the DFT code divides it among the atoms, and another division would give other shares.", "zero_of_the_shifts": "The blank only adds HfO₂ to HfO₂, which should shift nothing, yet its vacuum step lies 0.26 ± 0.05 V from that of the stack with no layer, for an unknown cause. So the zero of these shifts is unsure by about that much, and those from the blank were mostly more negative than the measured ones.", "threshold_shift_of_all_cells_V": {"mean": -0.831, "standard_error": 0.078, "cells": 123, "mean_from_the_stack_with_no_layer": -0.569}, "r2SCAN": {"vacuum_step_hafnia_less_silica_eV": -1.497, "slab_gap_eV": 1.931, "highest_filled_state_shares": {"Si": 0.0, "O": 0.49, "Hf": 0.03, "Ag": 0.48, "Mg": 0.0}, "lowest_empty_state_shares": {"Si": 0.01, "O": 0.33, "Hf": 0.04, "Ag": 0.61, "Mg": 0.01}, "threshold_shift_V": 0.104, "largest_force_left_eV_per_angstrom": 0.083, "dopants": {"Ag": {"effective_coordination_number": 3.12, "oxygen_bond_angstrom": 2.302, "share_of_its_oxygens_on_Si": 0.42, "share_of_its_oxygens_on_Hf": 0.74}, "Mg": {"effective_coordination_number": 4.37, "oxygen_bond_angstrom": 2.053, "share_of_its_oxygens_on_Si": 0.75, "share_of_its_oxygens_on_Hf": 0.38}}, "Si_O_Si_bridges": 44, "oxygens_on_one_Si": 8, "O_O_bonds": 0}, "structure_from_the_learned_potentials": {"cell_angstrom": [10.5, 10.5, 28.0], "elements": "Si O O O O O O O O O Si Si O Si O O O O O Si O O Si Si Si O O Si O O O O O Si Si Si Si O O O Si O Si O O Si O Si O O O O O O O Si Si O O Si O Si Si O O Si O O O O O Si Hf Hf O Hf Hf O O O Hf O Hf O O O O O O O O O O O Hf Hf O O O O O O O O O O O Hf O O O Hf O Hf Hf O Hf O O Hf O Hf Hf O O Hf O O Hf O O Hf Hf O Hf O O O Hf O Hf O O Hf Ag O Ag O O Ag Ag Mg Mg Ag O Ag O", "tags": "0100100000001111101000011001101000111101010101101010101100100110000111101112121222122222222111221122211212211212121112121222111221112121111212211111111111111", "positions_angstrom": [[1.001, 0.464, 6.032], [0.461, 9.113, 9.855], [0.733, 9.462, 5.405], [10.414, 1.648, 5.69], [9.815, 9.288, 12.424], [9.079, 9.995, 8.369], [3.467, 5.588, 7.244], [7.79, 6.24, 5.044], [2.524, 7.428, 5.418], [0.857, 7.606, 7.356], [3.625, 1.691, 6.495], [9.263, 5.832, 5.626], [7.957, 1.029, 12.046], [5.698, 8.368, 13.555], [7.345, 1.386, 14.624], [1.763, 2.468, 11.271], [7.24, 6.331, 11.388], [1.061, 4.887, 7.593], [6.129, 4.147, 14.749], [0.24, 6.236, 7.986], [2.949, 3.075, 6.982], [9.174, 3.035, 7.723], [0.988, 7.881, 5.754], [8.417, 5.223, 11.083], [2.499, 3.853, 10.968], [4.939, 6.402, 5.095], [7.831, 2.153, 5.665], [0.769, 1.251, 11.536], [0.445, 6.342, 9.559], [4.55, 7.909, 7.176], [4.808, 1.877, 9.934], [6.599, 3.22, 7.723], [0.977, 0.293, 7.637], [2.572, 4.368, 7.856], [7.716, 2.465, 11.456], [0.043, 10.393, 8.93], [0.693, 6.262, 11.14], [7.493, 8.849, 10.191], [10.41, 6.859, 5.034], [5.552, 8.187, 11.921], [3.802, 6.824, 6.21], [7.834, 2.288, 9.858], [9.294, 2.764, 6.1], [8.188, 4.802, 9.51], [5.089, 1.95, 5.828], [6.519, 7.66, 10.72], [2.787, 4.115, 9.417], [7.906, 3.385, 8.7], [3.907, 3.659, 11.729], [3.947, 0.714, 7.729], [5.631, 6.955, 14.287], [9.305, 6.053, 7.25], [0.022, 1.063, 10.091], [6.349, 5.993, 7.205], [1.701, 5.096, 11.588], [4.823, 2.298, 11.492], [7.565, 9.588, 8.699], [6.233, 4.165, 5.269], [4.387, 9.326, 13.817], [6.339, 5.727, 5.599], [6.504, 0.295, 8.474], [4.916, 0.486, 9.025], [0.579, 9.053, 11.482], [2.498, 0.951, 5.584], [7.126, 8.416, 7.68], [6.422, 2.822, 6.136], [9.533, 4.225, 5.374], [9.702, 6.011, 11.661], [5.654, 7.099, 9.484], [4.522, 1.111, 12.526], [4.428, 9.816, 9.971], [5.906, 7.376, 7.911], [1.879, 2.62, 18.86], [10.239, 10.323, 17.307], [0.1, 9.29, 19.303], [8.79, 7.021, 22.538], [5.607, 7.801, 18.749], [1.786, 8.275, 20.953], [3.493, 7.079, 18.711], [1.789, 0.301, 21.148], [3.538, 9.688, 21.437], [5.288, 8.276, 20.955], [5.249, 3.414, 18.834], [0.042, 5.871, 22.961], [3.538, 3.064, 22.908], [8.789, 5.549, 21.152], [0.039, 8.311, 22.91], [5.287, 3.025, 20.952], [7.035, 3.063, 22.907], [7.038, 8.314, 22.913], [3.54, 0.624, 22.962], [6.498, 1.926, 18.148], [3.358, 4.36, 19.261], [10.43, 1.402, 12.892], [3.539, 4.436, 21.437], [0.039, 9.686, 21.44], [1.262, 1.13, 17.803], [3.14, 5.982, 16.109], [0.039, 3.063, 22.906], [7.038, 0.624, 22.966], [1.789, 3.026, 20.952], [6.541, 9.671, 19.232], [3.613, 9.699, 19.308], [3.539, 5.874, 22.964], [1.871, 3.725, 17.159], [8.788, 8.276, 20.955], [5.291, 0.3, 21.148], [8.656, 2.914, 18.744], [7.443, 7.056, 19.1], [5.288, 5.55, 21.148], [1.692, 10.306, 11.783], [7.038, 9.686, 21.442], [3.867, 1.837, 18.781], [1.79, 7.021, 22.535], [5.186, 0.281, 18.178], [8.532, 3.817, 11.894], [8.746, 0.143, 13.627], [8.788, 0.299, 21.152], [6.991, 9.318, 13.896], [5.289, 1.771, 22.535], [1.548, 9.127, 16.977], [8.788, 1.772, 22.537], [5.288, 7.021, 22.538], [7.037, 5.875, 22.962], [5.02, 3.875, 16.948], [5.071, 5.592, 15.77], [5.099, 1.103, 16.061], [0.039, 0.624, 22.962], [1.79, 1.773, 22.535], [5.888, 6.51, 17.202], [9.104, 1.083, 18.316], [2.04, 8.538, 18.792], [7.037, 4.437, 21.437], [9.816, 0.165, 15.371], [0.04, 4.437, 21.436], [9.057, 8.613, 17.313], [7.062, 4.165, 19.366], [0.023, 3.716, 19.231], [9.286, 7.608, 18.938], [1.791, 5.551, 21.145], [2.353, 5.606, 17.851], [3.535, 8.315, 22.907], [8.788, 3.025, 20.953], [6.641, 2.68, 15.969], [3.048, 1.847, 16.192], [6.234, 2.98, 11.849], [1.399, 0.386, 14.47], [0.732, 6.728, 18.465], [8.343, 3.422, 16.795], [7.165, 8.541, 16.207], [3.181, 9.212, 15.641], [3.865, 9.87, 11.799], [5.561, 0.517, 14.193], [10.428, 3.329, 16.289], [5.109, 9.048, 17.17], [5.554, 5.124, 12.73], [1.31, 7.627, 11.759]]}, "structure_after_r2SCAN": {"cell_angstrom": [10.5, 10.5, 28.0], "elements": "Si O O O O O O O O O Si Si O Si O O O O O Si O O Si Si Si O O Si O O O O O Si Si Si Si O O O Si O Si O O Si O Si O O O O O O O Si Si O O Si O Si Si O O Si O O O O O Si Hf Hf O Hf Hf O O O Hf O Hf O O O O O O O O O O O Hf Hf O O O O O O O O O O O Hf O O O Hf O Hf Hf O Hf O O Hf O Hf Hf O O Hf O O Hf O O Hf Hf O Hf O O O Hf O Hf O O Hf Ag O Ag O O Ag Ag Mg Mg Ag O Ag O", "tags": "0100100000001111101000011001101000111101010101101010101100100110000111101112121222122222222111221122211212211212121112121222111221112121111212211111111111111", "positions_angstrom": [[1.001, 0.464, 6.032], [0.494, 9.099, 9.818], [0.733, 9.462, 5.405], [10.414, 1.648, 5.69], [9.873, 9.251, 12.386], [9.079, 9.995, 8.369], [3.467, 5.588, 7.244], [7.79, 6.24, 5.044], [2.524, 7.428, 5.418], [0.857, 7.606, 7.356], [3.625, 1.691, 6.495], [9.263, 5.832, 5.626], [8.042, 0.992, 11.998], [5.776, 8.33, 13.519], [7.445, 1.343, 14.564], [1.8, 2.455, 11.257], [7.301, 6.33, 11.378], [1.061, 4.887, 7.593], [6.3, 4.118, 14.684], [0.24, 6.236, 7.986], [2.949, 3.075, 6.982], [9.174, 3.035, 7.723], [0.988, 7.881, 5.754], [8.46, 5.204, 11.086], [2.538, 3.838, 10.96], [4.939, 6.402, 5.095], [7.831, 2.153, 5.665], [0.812, 1.232, 11.514], [0.425, 6.339, 9.563], [4.55, 7.909, 7.176], [4.816, 1.863, 9.922], [6.599, 3.22, 7.723], [0.977, 0.293, 7.637], [2.572, 4.368, 7.856], [7.756, 2.433, 11.444], [0.047, 10.384, 8.922], [0.726, 6.244, 11.134], [7.515, 8.84, 10.181], [10.41, 6.859, 5.034], [5.585, 8.158, 11.892], [3.802, 6.824, 6.21], [7.834, 2.28, 9.845], [9.294, 2.764, 6.1], [8.213, 4.794, 9.513], [5.089, 1.95, 5.828], [6.559, 7.639, 10.702], [2.806, 4.104, 9.41], [7.906, 3.385, 8.7], [3.949, 3.637, 11.715], [3.947, 0.714, 7.729], [5.715, 6.911, 14.233], [9.305, 6.053, 7.25], [0.043, 1.049, 10.083], [6.349, 5.993, 7.205], [1.746, 5.084, 11.577], [4.85, 2.267, 11.48], [7.565, 9.588, 8.699], [6.233, 4.165, 5.269], [4.472, 9.292, 13.786], [6.339, 5.727, 5.599], [6.504, 0.295, 8.474], [4.922, 0.474, 9.014], [0.63, 9.036, 11.44], [2.498, 0.951, 5.584], [7.126, 8.416, 7.68], [6.422, 2.822, 6.136], [9.533, 4.225, 5.374], [9.751, 5.966, 11.689], [5.676, 7.078, 9.482], [4.542, 1.074, 12.504], [4.449, 9.792, 9.949], [5.906, 7.376, 7.911], [2.001, 2.545, 18.782], [10.368, 10.244, 17.239], [0.222, 9.199, 19.232], [8.92, 6.923, 22.464], [5.725, 7.74, 18.683], [1.916, 8.177, 20.88], [3.615, 6.988, 18.64], [1.919, 0.202, 21.074], [3.669, 9.589, 21.363], [5.418, 8.177, 20.882], [5.368, 3.327, 18.763], [0.172, 5.773, 22.887], [3.668, 2.966, 22.834], [8.919, 5.45, 21.078], [0.169, 8.213, 22.836], [5.417, 2.926, 20.878], [7.165, 2.965, 22.834], [7.168, 8.215, 22.839], [3.67, 0.526, 22.888], [6.624, 1.852, 18.072], [3.478, 4.272, 19.184], [10.491, 1.383, 12.878], [3.669, 4.338, 21.363], [0.169, 9.588, 21.366], [1.388, 1.062, 17.719], [3.271, 5.922, 16.034], [0.169, 2.964, 22.832], [7.168, 0.526, 22.893], [1.919, 2.928, 20.878], [6.656, 9.6, 19.147], [3.749, 9.597, 19.231], [3.67, 5.775, 22.89], [2.009, 3.643, 17.078], [8.918, 8.177, 20.882], [5.421, 0.201, 21.074], [8.777, 2.822, 18.673], [7.559, 6.992, 19.048], [5.418, 5.452, 21.075], [1.734, 10.292, 11.74], [7.168, 9.588, 21.368], [3.989, 1.751, 18.709], [1.92, 6.922, 22.462], [5.3, 0.216, 18.093], [8.556, 3.792, 11.888], [8.832, 0.113, 13.59], [8.918, 0.201, 21.079], [7.073, 9.274, 13.83], [5.419, 1.673, 22.462], [1.666, 9.033, 16.926], [8.919, 1.673, 22.463], [5.418, 6.923, 22.464], [7.167, 5.776, 22.888], [5.149, 3.819, 16.882], [5.205, 5.538, 15.711], [5.224, 1.067, 15.995], [0.169, 0.525, 22.888], [1.92, 1.674, 22.461], [6.003, 6.464, 17.137], [9.229, 0.993, 18.245], [2.166, 8.442, 18.736], [7.167, 4.338, 21.363], [9.93, 0.108, 15.312], [0.17, 4.338, 21.362], [9.209, 8.513, 17.225], [7.185, 4.074, 19.291], [0.146, 3.622, 19.146], [9.407, 7.519, 18.857], [1.922, 5.452, 21.071], [2.478, 5.527, 17.765], [3.665, 8.216, 22.833], [8.918, 2.927, 20.879], [6.769, 2.646, 15.908], [3.166, 1.763, 16.115], [6.269, 2.916, 11.861], [1.516, 0.354, 14.414], [0.86, 6.638, 18.387], [8.485, 3.354, 16.734], [7.285, 8.59, 16.176], [3.249, 9.107, 15.558], [3.914, 9.824, 11.778], [5.644, 0.483, 14.139], [10.566, 3.252, 16.132], [5.212, 8.992, 17.083], [5.619, 5.09, 12.687], [1.362, 7.613, 11.721]]}, "run_times": ["melt and quench of 2 cells with the learned potential PET-MAD, 64 runs (157 atoms): 2,581 to 6,597 s each on 4 vCPUs (AMD EPYC, Intel Xeon).", "r²SCAN relaxation, 125 runs (157 atoms): 120 to 1,118 s each on 16 vCPUs (AMD EPYC, Intel Xeon).", "HSE06 single point, 4 runs (157 atoms): 373 to 488 s each on 16 vCPUs (AMD EPYC)."]}